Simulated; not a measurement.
{"formula": "Rb2AgPu3O12", "space_group": "R-3m", "property": "relaxed structure and formation energy", "method": {"name": "r²SCAN", "program": "dft", "known_error": "On compounds of Pa to Cm in our tests, with or without rVV10, it missed over 50 measured formation enthalpies by 0.07 to 0.08 eV per atom and 147 volumes by 2.2% on average."}, "notes": ["A learned potential took the relaxation's first steps, and DFT finished it. No distortion of lower symmetry was looked for, except any that an order of spins or orbitals brings, so the crystal may be unstable against one.", "The values with spin–orbit coupling rest on a further run, with no atom moved and the spins started along c. All the others leave it out. With Pa to Cm we haven't tested the coupling's effect on the formation energy against measurement, and it can differ much between functionals and between programs.", "The hull is built from a list of measured and predicted phases of these elements, in the same method. Most of those were relaxed by a learned potential and then loosely by DFT, which in a few left the potential's cell as it was.", "In our tests the cohesive energies of 22 transition metals missed by 0.4 eV per atom on average, and a compound carries its elements' errors in proportion.", "In our tests the cohesive energies of Th to Cm missed by up to 1 eV per atom.", "The density takes Pu's mass number as 244.", "A label such as O1 counts that element's sites, in the structure's order.", "The formation energy is relative to bcc Rb, fcc Ag, distorted δ-Pu (not its usual form, antiferromagnetic in r²SCAN, unlike the real metal) and O₂ molecules.", "Our list of phases has no other structure of this formula, so none was compared.", "A partly filled 5f shell has several states in r²SCAN, and a calculation can end in one that is up to 0.1 eV per atom above the lowest, with another gap and another ranking of the magnetic orders.", "The moments on plutonium are the spins alone, without the orbital moment, which opposes the spin and is usually as large or larger. The real moments on plutonium, and their order, may be quite different, or they may vanish.", "Plutonium has no stable isotope, so this crystal is radioactive.", "With spin–orbit coupling a gap in r²SCAN is usually too narrow, so it needn't be nearer the real one than the gap without.", "r²SCAN can choose the wrong magnetic order, or give one to a crystal that really has none."], "caution": "Some of these results are doubtful; see the notes after them.", "values": {"formation_energy_eV_per_atom": -2.167, "energy_above_hull_meV_per_atom": 56, "cohesive_energy_eV_per_atom": 4.84, "band_gap_eV": 1.03, "gap_is_direct": false, "least_direct_gap_eV": 1.06, "density_g_per_cm3": 6.4, "volume_Å3_per_atom": 17.35, "magnetic_order": "ferrimagnetic", "kind_of_order_is_decided_in_this_method": false, "net_moment_μB_per_formula_unit": 1.0, "formation_energy_with_spin_orbit_eV_per_atom": -2.255, "band_gap_with_spin_orbit_eV": 0.71, "dimensions_of_bonding": 3, "is_polar": false, "nearest_neighbours_Å": {"Pu–O": 1.81, "Ag–O": 2.42, "Rb–O": 3.07}, "neighbours": {"Rb": "9 O (3 at 3.07, 3 at 3.39 and 3 at 3.50 Å) [9 more O at 3.99 to 4.02 Å]", "Ag": "6 O at 2.42 Å", "Pu": "6 O (2 at 1.81 and 4 at 2.09 Å, the nearest two 180° apart) [PuO₆ octahedron, uneven bonds, angles 86 to 94°]", "O1": "2 Pu at 2.09 Å (145° apart) and 2 Rb at 3.39 and 3.50 Å", "O2": "1 Pu at 1.81 Å, 1 Ag at 2.42 Å and 1 Rb at 3.07 Å"}, "shortest_distances_of_other_pairs_Å": {"Ag–Pu": 3.65, "Rb–Rb": 3.92, "Pu–Pu": 3.99}, "lowest_mixture_of_other_formulas": [{"formula": "RbPuO4", "space_group": "P2_1/c", "share_of_atoms": 0.667, "formation_energy_eV_per_atom": -2.411, "structure_is_by_analogy": true}, {"formula": "PuO2", "space_group": "Fm-3m", "share_of_atoms": 0.167, "formation_energy_eV_per_atom": -3.581, "structure_is_from": "the Materials Project"}, {"formula": "AgO", "space_group": "P2_1/c", "share_of_atoms": 0.111, "formation_energy_eV_per_atom": -0.156, "structure_is_from": "the Materials Project"}, {"formula": "O2", "space_group": "C2/m", "share_of_atoms": 0.056, "formation_energy_eV_per_atom": -0.028, "structure_is_from": "the Materials Project"}], "energy_above_that_mixture_meV_per_atom": 56}, "structure": {"cell": {"a": 7.977, "c": 17.003}, "sites": [["Rb", "6c", 0, 0, 0.3848], ["Ag", "3a", 0, 0, 0], ["Pu", "9d", 0.5, 0, 0.5], ["O", "18h", 0.1283, 0.8717, 0.1725], ["O", "18h", 0.159, 0.841, 0.9398]], "relaxed_in": "r²SCAN", "before_relaxation": {"source": "a calculated one from the Alexandria database", "space_group": "R-3m", "cell": {"a": 8.005, "c": 17.861}, "sites": [["Rb", "6c", 0, 0, 0.3792], ["Ag", "3a", 0, 0, 0], ["Pu", "9d", 0.5, 0, 0.5], ["O", "18h", 0.1279, 0.8721, 0.1755], ["O", "18h", 0.1542, 0.8458, 0.9368]]}}, "notes_on_the_results": {"notes": ["Through its 6 O, Ag shares corners with 6 Pu. Through its 6 O, Pu shares corners with 2 Ag and 4 Pu (Pu–O–Pu 145°). That count leaves out Rb.", "The magnetic order is undecided, since the lowest states are too close to rank with confidence.", "The band gap runs from the top of the valence bands at the zone-boundary point k = (0, 0, 1.5) in the minority spin to the bottom of the conduction bands at Γ in the other. The least direct gap within one spin lies at the zone-boundary point k = (0, 0, 1.5). r²SCAN puts the filled 5f levels of plutonium too high and the empty ones too low, so the real gap may be much wider than r²SCAN's, as it was by 1.5 to 2 eV in our tests of three dioxides. Here k is in the reciprocal axes of the conventional cell."]}, "run_times": {"relaxation_and_ground_state": ["The learned potential PET-OMat, first guess at the structure, which DFT may not use (18 atoms): 17 s on 4 vCPUs (Intel Xeon).", "r²SCAN single point, 4 runs (18 atoms): from 37 s (50 k-points, light settings) to 1.8 min (4×4×4 k-mesh, spin-polarised, light settings) on 4 vCPUs (Intel Xeon), summing to 4.5 min.", "r²SCAN single point, 14 runs (spin-polarised): from 15 s (36 atoms, 25 k-points, light settings) to 4.9 min (36 atoms, 32 k-points, light settings) on 16 vCPUs (Intel Xeon), summing to 18 min.", "r²SCAN relaxation (18 atoms, 4×4×4 k-mesh, spin-polarised, 8 steps): 1.9 min on 16 vCPUs (Intel Xeon).", "r²SCAN single point with band energies, 3 runs (18 atoms, spin-polarised): from 22 s (3×3×3 k-mesh, bands at 14 k-points) to 2.3 min (196 k-points, bands at 49 k-points) on 16 vCPUs (Intel Xeon), summing to 4.5 min.", "r²SCAN+SOC single point with band energies, 2 runs (18 atoms, 3×3×3 k-mesh): 2.3 min (bands at 14 k-points) and 15 min (with a search for the band edges over many further k-points) on 16 vCPUs (Intel Xeon).", "Together these used 11 vCPU-hours."]}}